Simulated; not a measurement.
{"formula": "Sr4IrSn8", "space_group": "Pmm2", "property": "plasma frequency and Fermi velocity", "method": {"name": "r²SCAN", "program": "The DFT code and BoltzTraP2 26.3.1", "known_error": "In our tests on 28 metals, its plasma frequencies missed the measured ones by 13% in the median and were mostly too high, most of all in the magnets Fe and FeSn, at 1.7 and 2.6 times the measured."}, "notes": ["BoltzTraP2 interpolated the bands from 4674 irreducible k-points. The sums over the Fermi surface are at 300 K, without spin–orbit coupling. The plasma frequency is Drude's, unscreened. All electrons are taken to have one mean free path λ, which isn't calculated. Correlations that make electrons heavier are left out."], "structure": {"cell": {"a": 4.767, "b": 4.784, "c": 17.112}, "sites": [["Sr", "1a", 0, 0, 0], ["Sr", "1b", 0, 0.5, 0.1726], ["Sr", "1c", 0.5, 0, 0.4807], ["Sr", "1d", 0.5, 0.5, 0.7032], ["Ir", "1a", 0, 0, 0.7967], ["Sn", "1a", 0, 0, 0.3233], ["Sn", "1a", 0, 0, 0.6435], ["Sn", "1b", 0, 0.5, 0.5412], ["Sn", "1b", 0, 0.5, 0.8577], ["Sn", "1c", 0.5, 0, 0.2033], ["Sn", "1c", 0.5, 0, 0.8625], ["Sn", "1d", 0.5, 0.5, 0.3217], ["Sn", "1d", 0.5, 0.5, 0.9861]], "relaxed_in": "r²SCAN", "starting_structure": "a calculated one from the Alexandria database"}, "values": {"plasma_frequency_eV": 2.69, "rms_fermi_velocity_1e5_m_per_s": 4.26, "resistivity_times_mean_free_path_1e-16_ohm_m2": 32.9, "lowest_plasma_frequency_eV": 1.06, "highest_plasma_frequency_eV": 3.26, "resistivity_times_mean_free_path_along_best_axis_1e-16_ohm_m2": 23.2, "resistivity_times_mean_free_path_along_worst_axis_1e-16_ohm_m2": 160}, "ground_state": {"method": "r²SCAN", "program": "dft", "energy_above_hull_meV_per_atom": 128, "magnetic_order": "none"}, "notes_on_the_results": {"notes": ["The plasma frequency is 3.26 eV along a, 3.16 along b and 1.06 along c, with a root mean square of 2.69. On their own k-mesh, these sums have 0.46 states per eV and atom at the Fermi level.", "The resistivity times λ is 23.2 × 10⁻¹⁶ Ω m² along a, 23.9 along b and 160 along c, with a harmonic mean of 32.9."]}, "run_times": {"this_property": ["r²SCAN single point with band energies, 13 runs (13 atoms, 112 k-points): from 36 s (bands at 48 k-points) to 3.9 min (bands at 320 k-points) on 16 vCPUs, summing to 25 min.", "BoltzTraP2, band interpolation and Boltzmann transport, 5 runs (13 atoms, 7 bands): from 3 s (48 irreducible k-points) to 24 s (1,755 irreducible k-points) on 4 vCPUs (AMD EPYC), summing to 41 s.", "BoltzTraP2, band interpolation and Boltzmann transport (13 atoms, 7 bands, 4,674 irreducible k-points): 84 s on 32 vCPUs (AMD EPYC).", "Together these used 7.4 vCPU-hours."]}}